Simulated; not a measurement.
{"formula": "Sc8CN3S3", "space_group": "R-3m", "property": "Bader charges", "method": {"name": "r²SCAN, with Bader's analysis of the density", "program": "our DFT code", "known_error": "In our tests on over 100 crystals, our DFT code's and VASP's mean charges of an element differed by 0.01 e in the median, and by about 0.3 e at most, in perchlorates, where our DFT code's match a calculation with all the electrons."}, "notes": ["Sites are numbered by element in the order of the structure's list, and are given only where an element's atoms differ by 0.05 e or more.", "A Bader charge is not an oxidation state: in a salt it's usually smaller, and in an alloy it also counts how the atoms share the space.", "Our own script averages the atoms' charges, and gives any maximum of the density on a bond between two like atoms of a non-metal or metalloid to those atoms.", "Electrons between the atoms, as in an electride, count as an atom's unless the density has a maximum there."], "values": {"mean_charges_e": {"Sc": 1.61, "C": -2.18, "N": -2.05, "S": -1.52}, "charges_of_unlike_sites_e": {"Sc1": 1.75, "Sc2": 1.57}, "mean_basin_volumes_Å3": {"Sc": 11.3, "C": 17.0, "N": 16.1, "S": 23.4}}, "structure": {"cell": {"a": 6.708, "c": 17.375}, "sites": [["Sc", "6c", 0, 0, 0.2665], ["Sc", "18h", 0.1658, 0.8342, 0.597], ["C", "3a", 0, 0, 0], ["N", "9e", 0.5, 0, 0], ["S", "9d", 0.5, 0, 0.5]], "relaxed_in": "r²SCAN", "starting_structure": "a calculated one from the Alexandria database"}, "ground_state": {"method": "r²SCAN", "program": "our DFT code", "energy_above_hull_meV_per_atom": 39, "magnetic_order": "none"}, "run_times": {"this_property": ["Our DFT code, r²SCAN single point with Bader charges (15 atoms, 432 k-points): 11 s on 16 vCPUs (AMD EPYC)."]}}